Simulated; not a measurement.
{"formula": "He", "space_group": "Fm-3m", "property": "effective masses", "method": {"name": "r²SCAN+rVV10 without spin–orbit coupling or phonons, as the bare bands' conductivity masses, averaged over each edge's carriers at 300 K", "program": "Our DFT code and BoltzTraP2 26.3.1"}, "notes": ["The distance to the next band is the least at one k-point, among the states within 0.1 eV of the edge.", "Values are capped at 50 mₑ. A heavier mass is only rough, and the interpolation's noise can make it far too light.", "The remaining notes are on the crystal's structure and ground state.", "In a crystal of molecules, the gap in r²SCAN+rVV10 was typically 35 to 45% narrower than by G₀W₀ in our tests."], "caution": "Some of these results are doubtful; see the notes after them.", "values": {"electron_mass_mₑ": 1.5, "electron_density_of_states_mass_mₑ": 1.5, "effective_density_of_conduction_states_at_300_K_per_cm3": 4.4e+19, "conduction_bottom_at": "Γ", "distance_to_the_next_conduction_band_eV": "over 5", "hole_mass_mₑ": "over 50", "hole_density_of_states_mass_mₑ": "over 50", "valence_top_at": "W", "distance_to_the_next_valence_band_eV": "over 3"}, "structure": {"cell": {"a": 6.428}, "sites": [["He", "4a", 0, 0, 0]], "relaxed_in": "r²SCAN+rVV10", "starting_structure": "a calculated one from the Materials Project"}, "ground_state": {"method": "r²SCAN+rVV10", "program": "our DFT code", "energy_above_hull_meV_per_atom": 0, "magnetic_order": "none"}, "notes_on_the_results": {"notes": ["Electrons, whose edge lies at Γ: 1.45 mₑ in all directions. Their density-of-states mass, with all bands and valleys, is 1.46 mₑ. At the edge's own wavevector, the next band lies 7.91 eV higher. Among the states within 0.1 eV of the edge, that vertical distance falls to about 7.05 eV.", "Holes, whose edge lies at W: 1200 mₑ in all directions. Their density-of-states mass, with all bands and valleys, is 98 mₑ. At the edge's own wavevector, the next band lies over 3 eV lower. Among the states within 0.1 eV of the edge, that vertical distance stays over 3 eV.", "The remaining notes are on the crystal's structure and ground state.", "Solid He's energy hardly depends on its volume, so the relaxed volume and density say little. In our tests in r²SCAN, with and without dispersion, hcp He ended at 50 to 62 Å³ per atom in our DFT code, and at 39 to 42 in VASP."], "on_the_method": {"known_error": "We have no test on crystals of molecules or on bands as narrow as its holes', whose masses depend strongly on the functional, and whose real carriers often hop as small polarons."}}, "run_times": {"this_property": ["Our DFT code, r²SCAN+rVV10 single point with band energies, 6 runs (1 atom, 5×5×5 k-mesh): from 3 s (bands at 14 k-points) to 6 s (bands at 320 k-points) on 4 vCPUs (AMD EPYC), summing to 28 s.", "BoltzTraP2, band interpolation and Boltzmann transport (1 atom, 2 bands, 73 irreducible k-points): 7 s on 4 vCPUs (AMD EPYC).", "Together these used 2.3 vCPU-minutes."]}}